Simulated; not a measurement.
{"formula": "HgGa4Sb4Te", "space_group": "R3m", "property": "infrared spectrum", "method": {"name": "r²SCAN+rVV10, from the harmonic vibrations at Γ and the Born charges, with the response to a field in r²SCAN", "program": "dft", "known_error": "In our tests of r²SCAN on 200 measured infrared and Raman lines of 41 crystals, half of the frequencies were within 1.6% and nine in ten within 7%, soft ones worst, but no intensity was compared with a measurement."}, "notes": ["By symmetry, the optical modes are 9A1 + 9E, seen in both Raman and infrared spectra.", "Only a few kinds of bond are examined in naming a mode's motion, so it may also stretch others.", "The lines are at their harmonic, transverse frequencies. Stability away from Γ wasn't calculated. Intensities are areas, averaged over directions and for a mole of the formula as it's written. A relative one has the largest as 100. Brackets give the direction of the field that is absorbed. Only the main shares of the kinetic energy are given.", "The remaining notes are on the crystal's structure and ground state.", "Without spin–orbit coupling, a narrow gap in r²SCAN+rVV10 of a compound of Sb, Te, Hg or Tl can be too wide as well as too narrow.", "With spin–orbit coupling a gap in r²SCAN+rVV10 is usually too narrow, so it needn't be nearer the real one than the gap without."], "caution": "Some of these results are doubtful; see the notes after them.", "values": {"infrared_active_lines": 18, "strongest_line_cm-1": null}, "structure": {"cell": {"a": 4.352, "c": 54.059}, "sites": [["Hg", "3a", 0, 0, 0], ["Ga", "3a", 0, 0, 0.196], ["Ga", "3a", 0, 0, 0.3993], ["Ga", "3a", 0, 0, 0.594], ["Ga", "3a", 0, 0, 0.7976], ["Sb", "3a", 0, 0, 0.0502], ["Sb", "3a", 0, 0, 0.245], ["Sb", "3a", 0, 0, 0.4483], ["Sb", "3a", 0, 0, 0.8466], ["Te", "3a", 0, 0, 0.6425]], "relaxed_in": "r²SCAN+rVV10", "starting_structure": "a calculated one, made by putting other elements into a structure from the Materials Project or the Crystallography Open Database and relaxing it with the learned potential PET-OMat"}, "ground_state": {"method": "r²SCAN+rVV10", "program": "dft", "energy_above_hull_meV_per_atom": 15, "magnetic_order": "none"}, "notes_on_the_results": {"notes": ["In r²SCAN+rVV10 the least direct gap is only 0.21 eV, under our limit of 0.3 eV, below which the response to a field may not be converged. So the spectrum's numbers are only as calculated, and none but the number of lines counts as a value.", "The Born charges, as means over directions and each element's atoms, are 2.51 for Hg, 1.81 for Ga, −1.72 for Sb and −2.87 for Te. A line's dipole needn't follow from the mean Born charges, since their principal values run from 1.50 to 2.55 for Ga, from −1.95 to −1.01 for Sb and from −3.93 to −2.34 for Te.", "The lowest frequency is too near zero to tell whether the crystal would distort, since for such a vibration a real one under 20 cm⁻¹ can't be told from an imaginary one.", "Spin–orbit coupling closes the gap in r²SCAN+rVV10, so these values, which leave it out, may be far off."]}, "run_times": {"this_property": ["r²SCAN+rVV10 finite-difference Γ-point phonons with their ground state (10 atoms, 169 k-points): 2.0 min on 16 vCPUs (AMD EPYC).", "r²SCAN DFPT permittivity and Born charges with their ground state (10 atoms, 169 k-points, 1,352-point k-mesh for the density and further k-points of its own for the field's response): 4.0 min on 16 vCPUs (AMD EPYC).", "Together these used 95 vCPU-minutes."]}}